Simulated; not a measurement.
{"formula": "CuFeO2", "space_group": "R-3m", "property": "electric field gradients and quadrupole couplings", "method": {"name": "r²SCAN+U (U = 2.5 eV on Fe)", "program": "dft", "known_error": "In our tests on 74 crystals, none a known magnet or with a U, 83 quadrupole couplings lay typically 10% from the measured ones, but small ones can be far off, and in four salts with nearly degenerate d orbitals Fe's Mössbauer splittings were mostly 1.6 to 3 times too large."}, "notes": ["The gradients are for atoms at rest. Vzz is the tensor's principal value of largest size. A coupling is the size of eQVzz/h, for the isotope's tabulated quadrupole moment Q (Stone, IAEA, INDC(NDS)-0833, 2021).", "The remaining notes are on the crystal's structure and ground state.", "r²SCAN binds monovalent Cu in oxides too weakly against divalent Cu and the metal, by about 0.1 eV for each Cu atom in our test against measurement. So it makes Cu₂O unstable against CuO and Cu, though the real one is stable.", "In our tests on oxides, the gap in r²SCAN with a U missed measured ones by 0.5 eV on average, and was about as often too wide as too narrow.", "r²SCAN+U can choose the wrong magnetic order, or give one to a crystal that really has none."], "caution": "The crystal's structure or ground state is in some doubt; see the notes after the results.", "values": {"sites": {"Cu": {"Vzz_1e21_V_per_m2": -8.27, "asymmetry": 0.01, "Vzz_axis": "along c (towards a neighbouring O)", "isotope": "63Cu", "quadrupole_coupling_size_MHz": 44.0, "highest_NQR_line_MHz": 22.0}, "Fe": {"Vzz_1e21_V_per_m2": 3.21, "asymmetry": 0.01}, "O": {"Vzz_1e21_V_per_m2": 3.05, "asymmetry": 0.02, "isotope": "17O", "quadrupole_coupling_size_MHz": 1.89, "highest_NQR_line_MHz": 0.566}}}, "structure": {"cell": {"a": 3.039, "c": 17.134}, "sites": [["Cu", "3a", 0, 0, 0], ["Fe", "3b", 0, 0, 0.5], ["O", "6c", 0, 0, 0.1066]], "relaxed_in": "r²SCAN+U (U = 2.5 eV on Fe)", "starting_structure": "a measured one from the Crystallography Open Database"}, "ground_state": {"method": "r²SCAN+U", "program": "dft", "energy_above_hull_meV_per_atom": 12, "magnetic_order": "antiferromagnetic"}, "notes_on_the_results": {"notes": ["By Löwdin's projections, Cu's d orbitals hold 9.63 electrons, and dxy + dx²−y² − (dxz + dyz)/2 − dz² is +0.31, with z along the axis of Vzz. These counts move charge from anions to cations, so they compare only between sites with like neighbours, and to about 0.03 electron. A positive imbalance makes Vzz more positive, but uneven p orbitals, which aren't counted, often outweigh it.", "The gradients are those of the magnetic state, whose order, uneven filling of the orbitals or slight distortion can give a site a gradient or an asymmetry that the structure's symmetry forbids. Where it makes a site's atoms differ, the largest is given. Vzz runs from +2.78 to +3.05 at O. An NQR line leaves out the hyperfine field of that order, which would split it.", "The remaining notes are on the crystal's structure and ground state.", "In its magnetic order, a distortion strains the crystal by up to 0.2%, which is averaged out in the structure that is given."]}, "run_times": {"this_property": ["r²SCAN+U single point with electric field gradients (16 atoms, 256 k-points, spin-polarised): 28 s on 16 vCPUs (AMD EPYC).", "r²SCAN+U single point (16 atoms, 256 k-points, spin-polarised): 27 s on 16 vCPUs (AMD EPYC).", "Together these used 15 vCPU-minutes."]}}